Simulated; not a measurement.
{"formula": "Sr2FeCrAsO3", "space_group": "P4/nmm", "property": "Bader charges", "method": {"name": "r²SCAN, with Bader's analysis of the density", "program": "our DFT code", "known_error": "In our tests on over 100 crystals, our DFT code's and VASP's mean charges of an element differed by 0.01 e in the median, and by about 0.3 e at most, in perchlorates, where our DFT code's match a calculation with all the electrons."}, "notes": ["Sites are numbered by element in the order of the structure's list, and are given only where an element's atoms differ by 0.05 e or more.", "A Bader charge is not an oxidation state: in a salt it's usually smaller, and in an alloy it also counts how the atoms share the space.", "Our own script averages the atoms' charges, and gives any maximum of the density on a bond between two like atoms of a non-metal or metalloid to those atoms.", "The remaining notes are on the crystal's structure and ground state.", "In square sheets of Fe in tetrahedra, r²SCAN gives moments that are too large, and often a gap. Real crystals with such sheets are mostly metals, with smaller moments or, as in FeSe and LiFeAs, no magnetic order.", "r²SCAN can choose the wrong magnetic order, or give one to a crystal that really has none."], "caution": "The crystal's structure or ground state is in some doubt; see the notes after the results.", "values": {"mean_charges_e": {"Sr": 1.55, "Fe": 0.5, "Cr": 1.74, "As": -1.21, "O": -1.38}, "charges_of_unlike_sites_e": {"Sr1": 1.5, "Sr2": 1.59}, "mean_basin_volumes_Å3": {"Sr": 16.5, "Fe": 13.1, "Cr": 8.5, "As": 26.4, "O": 13.7}}, "structure": {"origin_choice": 2, "cell": {"a": 3.931, "c": 15.805}, "sites": [["Sr", "2c", 0.25, 0.25, 0.1967], ["Sr", "2c", 0.25, 0.25, 0.415], ["Fe", "2a", 0.75, 0.25, 0], ["Cr", "2c", 0.25, 0.25, 0.6885], ["As", "2c", 0.25, 0.25, 0.9088], ["O", "2c", 0.25, 0.25, 0.5695], ["O", "4f", 0.75, 0.25, 0.2967]], "relaxed_in": "r²SCAN", "starting_structure": "a calculated one from the Materials Project"}, "ground_state": {"method": "r²SCAN", "program": "our DFT code", "energy_above_hull_meV_per_atom": 0, "magnetic_order": "antiferromagnetic"}, "notes_on_the_results": {"notes": ["The remaining notes are on the crystal's structure and ground state.", "In its magnetic order, a distortion strains the crystal by up to 0.5%, which is averaged out in the structure that is given."]}, "run_times": {"this_property": ["Our DFT code, r²SCAN single point with Bader charges (32 atoms, 100 k-points, spin-polarised): 2.1 min on 16 vCPUs (AMD EPYC)."]}}